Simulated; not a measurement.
{"formula": "Rb8OBr3Cl3", "space_group": "R-3m", "property": "electric field gradients and quadrupole couplings", "method": {"name": "r²SCAN+rVV10", "program": "dft", "known_error": "In our tests on 74 crystals, 83 quadrupole couplings of various elements lay typically 10% from the measured ones, and within 25% four times in five, though small ones can be far off."}, "notes": ["The gradients are for atoms at rest. Vzz is the tensor's principal value of largest size. A coupling is the size of eQVzz/h, for the isotope's tabulated quadrupole moment Q (Stone, IAEA, INDC(NDS)-0833, 2021). A site's number counts its element's sites in the structure's order.", "The remaining notes are on the crystal's structure and ground state.", "The gap in r²SCAN+rVV10 is typically 20 to 30% too narrow, by our tests."], "caution": "Some of these results are doubtful; see the notes after them.", "values": {"sites": {"Rb1": {"Vzz_1e21_V_per_m2": -0.56, "asymmetry": 0.0, "isotope": "87Rb", "quadrupole_coupling_size_MHz": 1.81, "highest_NQR_line_MHz": 0.906}, "Rb2": {"Vzz_1e21_V_per_m2": -2.27, "asymmetry": 0.25, "isotope": "87Rb", "quadrupole_coupling_size_MHz": 7.34, "highest_NQR_line_MHz": 3.71}, "O": {"Vzz_1e21_V_per_m2": 0.014, "asymmetry": 0.0, "isotope": "17O", "quadrupole_coupling_size_MHz": 0.0084, "highest_NQR_line_MHz": 0.0025}, "Br": {"Vzz_1e21_V_per_m2": -1.35, "asymmetry": 0.83, "isotope": "79Br", "quadrupole_coupling_size_MHz": 10.1, "highest_NQR_line_MHz": 5.59}, "Cl": {"Vzz_1e21_V_per_m2": 0.36, "asymmetry": 0.69, "Vzz_axis": "at right angles to c", "isotope": "35Cl", "quadrupole_coupling_size_MHz": 0.704, "highest_NQR_line_MHz": 0.379}}}, "structure": {"cell": {"a": 9.295, "c": 23.417}, "sites": [["Rb", "6c", 0, 0, 0.2543], ["Rb", "18h", 0.1408, 0.8592, 0.0668], ["O", "3a", 0, 0, 0], ["Br", "9d", 0.5, 0, 0.5], ["Cl", "9e", 0.5, 0, 0]], "relaxed_in": "r²SCAN+rVV10", "starting_structure": "a calculated one from the Alexandria database"}, "ground_state": {"method": "r²SCAN+rVV10", "program": "dft", "energy_above_hull_meV_per_atom": 27, "magnetic_order": "none"}, "notes_on_the_results": {"notes": ["By Löwdin's projections, Cl's p orbital along the axis of Vzz holds 1.93 electrons, and the two across it 1.94 each on average. These counts move charge from anions to cations, so they compare only between sites with like neighbours, and to about 0.03 electron. In our tests an imbalance of under 0.2 electron followed the gradient poorly.", "Where the asymmetry is near 1, Vzz's sign and axis say little."]}, "run_times": {"this_property": ["r²SCAN+rVV10 single point with electric field gradients (15 atoms, 4×4×4 k-mesh): 40 s on 4 vCPUs (Intel Xeon).", "r²SCAN+rVV10 single point (15 atoms, 4×4×4 k-mesh): 28 s on 4 vCPUs (Intel Xeon).", "Together these used 4.5 vCPU-minutes."]}}